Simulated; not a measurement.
{"formula": "LaHfCu", "space_group": "P4/nmm", "property": "relaxed structure and formation energy", "method": {"name": "r²SCAN", "program": "dft", "known_error": "On alloys and other crystals with few anions or none in our tests, it missed measured formation enthalpies by 0.05 eV per atom and volumes by 1.5% on average. Its competing phases and elements may have used any of our builds. Put on one zero, their energies agreed within 0.13 meV per atom in nine of ten, but about one magnetic run in fifty ended in another state."}, "notes": ["A learned potential took the relaxation's first steps, and DFT finished it. No distortion of lower symmetry was looked for, except any that an order of spins or orbitals brings, so the crystal may be unstable against one.", "The values with spin–orbit coupling rest on a further run, with no atom moved. All the others leave it out.", "The hull is built from a list of measured and predicted phases of these elements, in the same method. Most of those were relaxed by a learned potential and then loosely by DFT, which in a few left the potential's cell as it was.", "In our tests the cohesive energies of 22 transition metals missed by 0.4 eV per atom on average, and a compound carries its elements' errors in proportion.", "The states at the Fermi level are averaged over about 0.1 eV.", "The formation energy is relative to double hcp La, hcp Hf and fcc Cu.", "Our list of phases has no other structure of this formula, so none was compared."], "structure": {"origin_choice": 2, "cell": {"a": 3.338, "c": 12.41}, "sites": [["La", "2c", 0.25, 0.25, 0.1319], ["Hf", "2c", 0.25, 0.25, 0.421], ["Cu", "2c", 0.25, 0.25, 0.6926]], "relaxed_in": "r²SCAN", "before_relaxation": {"source": "a calculated one from the Alexandria database", "space_group": "P4/nmm", "origin_choice": 2, "cell": {"a": 3.349, "c": 12.366}, "sites": [["La", "2c", 0.25, 0.25, 0.1278], ["Hf", "2c", 0.25, 0.25, 0.4209], ["Cu", "2c", 0.25, 0.25, 0.6962]]}}, "values": {"formation_energy_eV_per_atom": -0.07, "energy_above_hull_meV_per_atom": 64, "cohesive_energy_eV_per_atom": 4.8, "band_gap_eV": 0.0, "states_at_fermi_level_per_eV_per_atom": 0.88, "unenhanced_sommerfeld_coefficient_mJ_per_K2_per_mol_of_atoms": 2.07, "density_g_per_cm3": 9.15, "volume_Å3_per_atom": 23.05, "magnetic_order": "none", "formation_energy_with_spin_orbit_eV_per_atom": -0.072, "band_gap_with_spin_orbit_eV": 0.0, "states_at_fermi_level_with_spin_orbit_per_eV_per_atom": 0.89, "dimensions_of_bonding": 3, "is_polar": false, "nearest_neighbours_Å": {"Hf–Cu": 2.75, "La–Cu": 3.21}, "neighbours": {"La": "4 Cu at 3.21 Å, 8 La (4 at 3.34 and 4 at 4.04 Å) and 1 Hf at 3.59 Å", "Hf": "4 Cu at 2.75 Å, 8 Hf (4 at 3.07 and 4 at 3.34 Å) and 1 La at 3.59 Å [1 more Cu at 3.37 Å]", "Cu": "4 Hf at 2.75 Å, 4 La at 3.21 Å and 4 Cu at 3.34 Å"}, "lowest_mixture_of_other_formulas": [{"formula": "Hf2Cu", "space_group": "I4/mmm", "share_of_atoms": 0.5, "formation_energy_eV_per_atom": -0.153, "structure_is_from": "the Materials Project"}, {"formula": "La2Cu", "space_group": "Pnma", "share_of_atoms": 0.5, "formation_energy_eV_per_atom": -0.115, "structure_is_by_analogy": true}], "energy_above_that_mixture_meV_per_atom": 64}, "notes_on_the_results": {"notes": ["No lower state came from starting with parallel or opposed spins."]}, "run_times": {"relaxation_and_ground_state": ["The learned potential PET-MAD, first guess at the structure, which DFT may not use (6 atoms): 14 s on 4 vCPUs (AMD EPYC).", "r²SCAN single point, 14 runs: from 9 s (6 atoms, 676 k-points) to 39 s (12 atoms, 128 k-points, spin-polarised, light settings) on 4 vCPUs, summing to 4.8 min.", "r²SCAN single point (12 atoms, 128 k-points, spin-polarised, light settings): 29 s on 16 vCPUs (AMD EPYC).", "r²SCAN relaxation (6 atoms, 256 k-points, 6 steps): 22 s on 4 vCPUs (Intel Xeon).", "r²SCAN single point with band energies (6 atoms, 324 k-points, bands at 175 k-points): 12 s on 4 vCPUs (AMD EPYC).", "r²SCAN single point with density of states (6 atoms, 144 k-points, 1,152-point k-mesh for the density of states): 14 s on 4 vCPUs (Intel Xeon).", "r²SCAN+SOC single point with density of states (6 atoms, 144 k-points, 1,152-point k-mesh for the density of states): 13 s on 16 vCPUs (AMD EPYC).", "Together these used 34 vCPU-minutes."]}}